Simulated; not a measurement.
{"formula": "Sr3CaSe4", "space_group": "P4/mmm", "property": "Seebeck coefficient against doping and temperature", "of": {"carriers": "electrons"}, "method": {"name": "Boltzmann equation at a constant relaxation time, on HSE06's bands with spin–orbit coupling, as our own script fitted them to its levels and r²SCAN's", "program": "The DFT code and BoltzTraP2 26.3.1", "known_error": "In our only tests with gaps over 1 eV in r²SCAN, on three oxides and TiCoSb, whose gaps reach 2.2 eV, it fell short of all 14 measured coefficients, typically by a third. Our checks add no k-points between the lines that a note describes, so a value can occasionally be off by several times what they show, above all where many bands cross near an edge, as in a supercell."}, "notes": ["Each mass is that of one parabolic band with as many electrons and the same conductivity or Seebeck coefficient.", "The values without an axis are for grains of all orientations side by side.", "While one sign of carrier conducts, the coefficient depends on how the relaxation time changes with energy, and not on its length. The second set of values has scattering in proportion to the density of states, which in doped crystals missed measurements by more, nearly always falling short, and sometimes had the wrong sign.", "The highest power factor is sought among the dopings of 10¹⁷ to 10²¹ per cm³ that give the coefficient the carriers' own sign, and leave the Fermi level within 0.5 eV of the gap.", "Doping only moves the Fermi level in the static crystal's bands, which is crude at 10²¹ per cm³. Phonon drag and polarons are left out, and whether the crystal can be so doped or so heated isn't calculated.", "The remaining notes are on the crystal's structure and ground state.", "The gap in r²SCAN+rVV10 is typically 20 to 30% too narrow, by our tests."], "values": {"net_doping_per_cm3": [1e+18, 1e+19, 1e+20, 1e+21], "seebeck_coefficient_microvolt_per_K": {"300 K": [-488, -292, -119, -29], "600 K": [-577, -380, -191, -57], "900 K": [-629, -432, -238, -82]}, "seebeck_coefficient_with_scattering_by_density_of_states_microvolt_per_K": {"300 K": [-434, -244, -86, -15], "600 K": [-530, -333, -152, -32], "900 K": [-583, -385, -196, -50]}, "seebeck_coefficient_by_axis_microvolt_per_K": {"a": {"300 K": [-485, -290, -119, -28], "600 K": [-576, -379, -191, -56], "900 K": [-629, -431, -238, -82]}, "c": {"300 K": [-495, -298, -120, -30], "600 K": [-579, -382, -192, -58], "900 K": [-630, -433, -239, -81]}}, "conductivity_over_relaxation_time_1e18_per_ohm_m_s": {"300 K": [0.073, 0.73, 7.2, 65], "600 K": [0.071, 0.71, 7.0, 65], "900 K": [0.07, 0.7, 6.9, 64]}, "conductivity_over_relaxation_time_by_axis_1e18_per_ohm_m_s": {"a": {"300 K": [0.078, 0.77, 7.5, 67], "600 K": [0.074, 0.74, 7.3, 67], "900 K": [0.072, 0.72, 7.1, 66]}, "c": {"300 K": [0.065, 0.66, 6.7, 61], "600 K": [0.065, 0.65, 6.5, 61], "900 K": [0.064, 0.64, 6.4, 60]}}, "fermi_level_above_the_conduction_band_bottom_eV": {"300 K": [-0.08, -0.01, 0.08, 0.37], "600 K": [-0.21, -0.09, 0.05, 0.36], "900 K": [-0.37, -0.19, 0.01, 0.35]}, "conductivity_mass_in_electron_masses": {"300 K": [0.38, 0.38, 0.39, 0.43], "600 K": [0.39, 0.39, 0.4, 0.43], "900 K": [0.4, 0.41, 0.41, 0.44]}, "seebeck_mass_in_electron_masses": {"300 K": [0.96, 0.96, 0.96, 0.96], "600 K": [0.96, 0.96, 0.96, 0.96], "900 K": [0.96, 0.96, 0.96, 0.95]}, "highest_power_factor_over_relaxation_time_1e10_W_per_m_K2_s": {"300 K": 10, "600 K": 28, "900 K": 49}, "doping_at_that_power_factor_per_cm3": {"300 K": 8e+19, "600 K": 2e+20, "900 K": 4e+20}, "seebeck_coefficient_at_that_power_factor_microvolt_per_K": {"300 K": -134, "600 K": -139, "900 K": -138}, "gap_of_these_bands_eV": 2.88}, "structure": {"cell": {"a": 4.364, "c": 12.317}, "sites": [["Sr", "1a", 0, 0, 0], ["Sr", "2h", 0.5, 0.5, 0.2532], ["Ca", "1b", 0, 0, 0.5], ["Se", "1c", 0.5, 0.5, 0], ["Se", "1d", 0.5, 0.5, 0.5], ["Se", "2g", 0, 0, 0.2561]], "relaxed_in": "r²SCAN+rVV10", "starting_structure": "a calculated one from the Open Quantum Materials Database"}, "ground_state": {"method": "r²SCAN+rVV10", "program": "dft", "energy_above_hull_meV_per_atom": 16, "magnetic_order": "none"}, "notes_on_the_results": {"notes": ["The bands are r²SCAN's, corrected by a fit to HSE06's own levels at 42 k-points. Near the edges the fit misses a point that is left out of it by about 2 meV, on average.", "The bands have a gap of 2.88 eV, against a gap of 2.46 eV in r²SCAN with spin–orbit coupling.", "The sums count the calculated bands' states within 1.2 eV of the band edges, with BoltzTraP2's limit on the Fermi function's argument (fd._FD_XMAX) set to 60. For the second set, our script finds the mean squared velocity at each energy in bins of 0.005 meV, on up to eight randomly shifted k-meshes.", "BoltzTraP2 interpolated the bands from 328 k-points that symmetry leaves distinct, and misses further points near the edges by about 1 meV. The crystal's lattice planes lie up to 12.3 Å apart, so each k-point near a band edge was put on a line of 12 across the zone, at right angles to those planes. As a check, the sums were repeated with lines of half as many, and with a Fourier series that is smoother from one line to the next, each time with other random shifts. That changes the given tables of Seebeck coefficients and conductivities by 2% or less, with a coefficient's size taken as at least 86 μV/K and at most 500."]}, "run_times": {"this_property": ["r²SCAN single point, 2 runs (8 atoms): 5 s (36 k-points) and 11 s (243 k-points) on 4 vCPUs (AMD EPYC).", "r²SCAN single point with band energies, 3 runs (8 atoms, 36 k-points): from 6 s (bands at 5 k-points) to 12 s (bands at 40 k-points) on 4 vCPUs (AMD EPYC), summing to 26 s.", "r²SCAN+SOC single point with band energies, 3 runs (8 atoms, 36 k-points): from 6 s (bands at 30 k-points) to 39 s (bands at 84 k-points) on 16 vCPUs, summing to 82 s.", "r²SCAN+SOC single point with band energies (8 atoms, 36 k-points, bands at 6 k-points): 28 s on 4 vCPUs (Intel Xeon).", "Gaussian-process model of a hybrid's correction to the bands, 3 runs: 1 s each on 4 vCPUs (AMD EPYC), summing to 3 s.", "HSE06+SOC single point with band energies, 2 runs (8 atoms, 16 k-points, light settings): 89 s (bands at 20 k-points) and 1.9 min (bands at 16 k-points) on 16 vCPUs (Intel Xeon).", "r²SCAN+SOC single point with band energies, 2 runs (8 atoms, 36 k-points, bands at 88 k-points): 23 s each on 16 vCPUs (Intel Xeon).", "BoltzTraP2, band interpolation and Boltzmann transport, 3 runs (8 atoms, 13 bands): from 17 s to 23 s (both of those: 328 irreducible k-points) on 4 vCPUs (AMD EPYC), summing to 62 s.", "Together these used 97 vCPU-minutes."]}}